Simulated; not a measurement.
{"formula": "MgMn2(PO4)2", "space_group": "P-1", "property": "altermagnetism and spin splitting", "method": {"name": "r²SCAN+U (U = 1.7 eV on Mn)", "program": "dft", "known_error": "Its classing of a given order agreed with a second analysis for all 137 antiferromagnets in our tests, so it is as sure as the calculated order and structure."}, "notes": ["The remaining notes are on the crystal's structure and ground state.", "In our tests on oxides of divalent Mn or Ni, the gap in r²SCAN with a U was mostly too narrow, by up to 1.8 eV.", "r²SCAN+U can choose the wrong magnetic order, or give one to a crystal that really has none."], "caution": "The crystal's structure or ground state is in some doubt; see the notes after the results.", "structure": {"cell": {"a": 4.767, "b": 5.532, "c": 6.329, "alpha": 89.61, "beta": 83.91, "gamma": 71.16}, "sites": [["Mg", "1a", 0, 0, 0], ["Mn", "2i", 0.2734, 0.408, 0.2976], ["P", "2i", 0.3763, 0.2118, 0.7881], ["O", "2i", 0.1938, 0.2685, 0.0097], ["O", "2i", 0.2223, 0.4193, 0.6342], ["O", "2i", 0.3093, 0.7719, 0.1966], ["O", "2i", 0.3638, 0.9474, 0.7254]], "relaxed_in": "r²SCAN+U (U = 1.7 eV on Mn)", "starting_structure": "a calculated one from the Materials Project"}, "values": {"is_altermagnet": false, "largest_spin_moment_within_a_sphere_μB": 4.21}, "ground_state": {"method": "r²SCAN+U", "program": "dft", "energy_above_hull_meV_per_atom": 33, "magnetic_order": "antiferromagnetic"}, "notes_on_the_results": {"notes": ["In the calculated order, spins are parallel out to 3.36 Å, and opposed in all of the Mn–Mn pairs at 3.86 Å and in none at 4.42 Å. The real crystal's pattern can be another.", "It isn't an altermagnet, since a translation takes one spin's atoms to the other's, which makes the two spins' bands the same at every k-point. None of the orders that were searched is one.", "The remaining notes are on the crystal's structure and ground state.", "Learned potentials relaxed some other structures of this formula and put them higher, and DFT didn't calculate them, so one may still be lower."]}}